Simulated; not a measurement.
{"formula": "Tl3AgTe2Se6", "space_group": "C2/m", "property": "band gap", "method": {"name": "HSE06, without phonons or spin–orbit coupling, but for the values that name the coupling", "program": "dft", "known_error": "In our tests on 80 compounds of Cu or Ag, HSE06 missed the measured gap by 0.35 eV on average, and was usually too narrow."}, "notes": ["The change that spin–orbit coupling makes to the gap is from HSE06 made self-consistent with it.", "The remaining notes are on the crystal's structure and ground state.", "r²SCAN+rVV10 puts Cu's and Ag's filled d levels too high, so such a compound's gap is typically 0.6 to 1.1 eV too narrow, and can close."], "caution": "Some of these results are doubtful; see the notes after them.", "values": {"band_gap_eV": 0.1, "gap_type": "direct", "valence_top_at": "Γ", "conduction_bottom_at": "Γ", "least_direct_gap_eV": 0.1, "band_gap_with_spin_orbit_eV": 0.0}, "structure": {"cell": {"a": 7.183, "b": 12.266, "c": 7.697, "beta": 107.13}, "sites": [["Tl", "2a", 0, 0, 0], ["Tl", "4g", 0, 0.3388, 0], ["Ag", "2d", 0, 0.5, 0.5], ["Te", "4h", 0, 0.166, 0.5], ["Se", "4i", 0.2322, 0, 0.7009], ["Se", "8j", 0.2418, 0.3313, 0.7185]], "relaxed_in": "r²SCAN+rVV10", "starting_structure": "a calculated one from the Alexandria database"}, "ground_state": {"method": "r²SCAN+rVV10", "program": "dft", "energy_above_hull_meV_per_atom": 13, "band_gap_eV": 0.0, "band_gap_with_spin_orbit_eV": 0.0, "magnetic_order": "none"}, "notes_on_the_results": {"notes": ["With the coupling, any gap is under 0.05 eV."]}, "run_times": {"this_property": ["HSE06 single point with band energies, 11 runs (12 atoms): from 21 s (18 k-points, bands at 5 k-points) to 60 s (30 k-points, bands at 5 k-points) on 16 vCPUs (Intel Xeon), summing to 7.7 min.", "HSE06 single point, 3 runs (12 atoms): from 30 s (18 k-points) to 63 s (48 k-points) on 16 vCPUs (Intel Xeon), summing to 2.1 min.", "HSE06+SOC single point with band energies (12 atoms, 30 k-points, bands at 2 k-points): 4.5 min on 32 vCPUs (Intel Xeon).", "Together these used 5.0 vCPU-hours."]}}